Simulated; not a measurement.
{"formula": "CaTe", "space_group": "Fm-3m", "property": "effective masses", "method": {"name": "r²SCAN+rVV10 without spin–orbit coupling or phonons, as the bare bands' conductivity masses, averaged over each edge's carriers at 300 K", "program": "The DFT code and BoltzTraP2 26.3.1", "known_error": "In our tests against HSE06 with spin–orbit coupling, r²SCAN's mean masses were 8% off for the electrons of 12 semiconductors and 13% off for the holes of nine, which were mostly too light."}, "notes": ["The distance to the next band is the least at one k-point, among the states within 0.1 eV of the edge.", "Spin–orbit coupling on its heavy atoms can change the masses markedly.", "Spin–orbit coupling splits a degenerate valence top, and in our tests on nine cubic crystals made the holes' density-of-states mass 1.8 times lighter.", "The remaining notes are on the crystal's structure and ground state.", "The gap in r²SCAN+rVV10 is typically 20 to 30% too narrow, by our tests.", "With spin–orbit coupling a gap in r²SCAN+rVV10 is usually too narrow, so it needn't be nearer the real one than the gap without."], "caution": "The crystal's structure or ground state is in some doubt; see the notes after the results.", "values": {"electron_mass_mₑ": 0.36, "electron_density_of_states_mass_mₑ": 0.95, "effective_density_of_conduction_states_at_300_K_per_cm3": 2.3e+19, "conduction_bottom_at": "X", "distance_to_the_next_conduction_band_eV": 2.13, "hole_mass_mₑ": 0.59, "hole_density_of_states_mass_mₑ": 1.1, "effective_density_of_valence_states_at_300_K_per_cm3": 3e+19, "valence_top_at": "Γ", "distance_to_the_next_valence_band_eV": 0.0}, "structure": {"cell": {"a": 6.348}, "sites": [["Ca", "4a", 0, 0, 0], ["Te", "4b", 0.5, 0.5, 0.5]], "relaxed_in": "r²SCAN+rVV10", "starting_structure": "a measured one from the Crystallography Open Database"}, "ground_state": {"method": "r²SCAN+rVV10", "program": "dft", "energy_above_hull_meV_per_atom": 0, "magnetic_order": "none"}, "notes_on_the_results": {"notes": ["Three bands meet at the valence top.", "The remaining notes are on the crystal's structure and ground state.", "Learned potentials relaxed some other structures of this formula and put them higher, and DFT didn't calculate them, so one may still be lower."]}, "run_times": {"this_property": ["r²SCAN+rVV10 single point with band energies, 6 runs (2 atoms, 5×5×5 k-mesh): from 2 s (bands at 87 k-points) to 12 s (bands at 320 k-points) on 4 vCPUs, summing to 34 s.", "BoltzTraP2, band interpolation and Boltzmann transport (2 atoms, 4 bands, 286 irreducible k-points): 25 s on 4 vCPUs (AMD EPYC).", "Together these used 3.9 vCPU-minutes."]}}